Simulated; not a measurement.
{"formula": "Mg2Cr3VS8", "space_group": "R-3m", "property": "infrared spectrum", "method": {"name": "r²SCAN, from the harmonic vibrations at Γ and the Born charges, with those charges from Berry phases, and with the electronic permittivity in HSE06", "program": "dft", "known_error": "In our tests of r²SCAN on 200 measured infrared and Raman lines of 41 crystals, half of the frequencies were within 1.6% and nine in ten within 7%, soft ones worst, but no intensity was compared with a measurement; none of those tests was on a magnet."}, "notes": ["In our tests HSE06's electronic permittivity was 5% below the measured one in MnO, and 7 to 25% below PBEsol+U's in four oxides.", "By symmetry, the optical modes are 4A1g + 5Eg, seen in Raman spectra alone; 6A2u + 8Eu, seen in infrared spectra alone; and 2A1u + A2g, seen in neither.", "Only a few kinds of bond are examined in naming a mode's motion, so it may also stretch others.", "The magnetic order has less symmetry than the atoms, and the modes are averaged over its domains, so any splitting that it causes is left out.", "The lines are at their harmonic, transverse frequencies. Stability away from Γ wasn't calculated. Intensities are areas, averaged over directions and for a mole of the formula as it's written. A relative one has the largest as 100, and is null where symmetry forbids the line. Brackets give the direction of the field that is absorbed. Only the main shares of the kinetic energy are given.", "The remaining notes are on the crystal's structure and ground state.", "r²SCAN can choose the wrong magnetic order, or give one to a crystal that really has none."], "caution": "Some of these results are doubtful; see the notes after them.", "values": {"infrared_active_lines": 14, "strongest_line_cm-1": 380, "its_intensity_km_per_mol": 1136, "total_intensity_km_per_mol": 5429, "highest_polar_longitudinal_frequency_cm-1": 415, "lines": [{"frequency_cm-1": 127, "symmetry": "A1u", "relative_intensity": null, "raman_active": false, "kinetic_energy": "Cr 52%, S 48%"}, {"frequency_cm-1": 128, "symmetry": "Eu (⊥ c)", "relative_intensity": 0, "raman_active": false, "kinetic_energy": "S 42%, Cr 30%, V 28%"}, {"frequency_cm-1": 145, "symmetry": "Eu (⊥ c)", "relative_intensity": 11, "raman_active": false, "kinetic_energy": "S 40%, Cr 31%, Mg 24%"}, {"frequency_cm-1": 150, "symmetry": "A2u (∥ c)", "relative_intensity": 1, "raman_active": false, "kinetic_energy": "S 37%, Mg 28%, V 25%"}, {"frequency_cm-1": 186, "symmetry": "A1g", "relative_intensity": null, "raman_active": true, "kinetic_energy": "Mg 54%, S 46%"}, {"frequency_cm-1": 187, "symmetry": "Eg", "relative_intensity": null, "raman_active": true, "kinetic_energy": "Mg 53%, S 47%"}, {"frequency_cm-1": 192, "symmetry": "Eu (⊥ c)", "relative_intensity": 0, "raman_active": false, "kinetic_energy": "Cr 53%, S 25%, V 19%"}, {"frequency_cm-1": 223, "symmetry": "Eg", "relative_intensity": null, "raman_active": true, "kinetic_energy": "S 100%"}, {"frequency_cm-1": 227, "symmetry": "A2g", "relative_intensity": null, "raman_active": false, "kinetic_energy": "S 100%", "motion": "stretches Cr–S"}, {"frequency_cm-1": 242, "symmetry": "Eg", "relative_intensity": null, "raman_active": true, "kinetic_energy": "S 100%"}, {"frequency_cm-1": 279, "symmetry": "Eu (⊥ c)", "relative_intensity": 11, "raman_active": false, "kinetic_energy": "S 59%, V 22%, Cr 19%"}, {"frequency_cm-1": 281, "symmetry": "Eg", "relative_intensity": null, "raman_active": true, "kinetic_energy": "S 93%", "motion": "stretches Cr–S"}, {"frequency_cm-1": 287, "symmetry": "A1u", "relative_intensity": null, "raman_active": false, "kinetic_energy": "S 52%, Cr 48%", "motion": "stretches Cr–S"}, {"frequency_cm-1": 290, "symmetry": "Eu (⊥ c)", "relative_intensity": 0, "raman_active": false, "kinetic_energy": "S 72%, Cr 27%", "motion": "stretches Cr–S"}, {"frequency_cm-1": 291, "symmetry": "A1g", "relative_intensity": null, "raman_active": true, "kinetic_energy": "S 93%"}, {"frequency_cm-1": 291, "symmetry": "A2u (∥ c)", "relative_intensity": 59, "raman_active": false, "kinetic_energy": "V 42%, S 38%, Cr 18%"}, {"frequency_cm-1": 297, "symmetry": "Eu (⊥ c)", "relative_intensity": 86, "raman_active": false, "kinetic_energy": "Cr 46%, S 41%", "motion": "stretches Cr–S"}, {"frequency_cm-1": 298, "symmetry": "A2u (∥ c)", "relative_intensity": 4, "raman_active": false, "kinetic_energy": "Cr 62%, S 20%", "motion": "stretches Cr–S"}, {"frequency_cm-1": 302, "symmetry": "A2u (∥ c)", "relative_intensity": 58, "raman_active": false, "kinetic_energy": "Cr 50%, Mg 28%"}, {"frequency_cm-1": 306, "symmetry": "Eu (⊥ c)", "relative_intensity": 96, "raman_active": false, "kinetic_energy": "Cr 53%, Mg 30%", "motion": "stretches Cr–S"}, {"frequency_cm-1": 362, "symmetry": "A2u (∥ c)", "relative_intensity": 4, "raman_active": false, "kinetic_energy": "S 81%", "motion": "stretches Cr–S"}, {"frequency_cm-1": 374, "symmetry": "A1g", "relative_intensity": null, "raman_active": true, "kinetic_energy": "S 71%, Mg 29%", "motion": "stretches Mg–S"}, {"frequency_cm-1": 377, "symmetry": "A2u (∥ c)", "relative_intensity": 45, "raman_active": false, "kinetic_energy": "S 65%, Mg 18%, Cr 16%", "motion": "stretches Mg–S and Cr–S"}, {"frequency_cm-1": 380, "symmetry": "Eu (⊥ c)", "relative_intensity": 100, "raman_active": false, "kinetic_energy": "S 63%, Mg 22%", "motion": "stretches Mg–S"}, {"frequency_cm-1": 381, "symmetry": "Eg", "relative_intensity": null, "raman_active": true, "kinetic_energy": "S 61%, Mg 39%", "motion": "stretches Mg–S"}, {"frequency_cm-1": 381, "symmetry": "A1g", "relative_intensity": null, "raman_active": true, "kinetic_energy": "S 90%", "motion": "stretches Mg–S"}]}, "structure": {"cell": {"a": 7.219, "c": 17.659}, "sites": [["Mg", "6c", 0, 0, 0.3754], ["Cr", "9d", 0.5, 0, 0.5], ["V", "3a", 0, 0, 0], ["S", "6c", 0, 0, 0.2375], ["S", "18h", 0.1509, 0.8491, 0.0883]], "relaxed_in": "r²SCAN", "starting_structure": "a calculated one from the Materials Project"}, "ground_state": {"method": "r²SCAN", "program": "dft", "energy_above_hull_meV_per_atom": 19, "magnetic_order": "ferromagnetic", "kind_of_order_is_decided_in_this_method": false}, "notes_on_the_results": {"notes": ["The second strongest line, at 306 cm⁻¹, is 96% as strong as the strongest, so a small error could make them change places.", "The Born charges, as means over directions and each element's atoms, are 2.24 for Mg, 2.33 for Cr, 3.08 for V and −1.82 for S. A line's dipole needn't follow from the mean Born charges, since their principal values run from 1.49 to 3.92 for Cr and from 2.15 to 4.95 for V.", "The remaining notes are on the crystal's structure and ground state.", "The magnetic order is undecided, since an order that lay near or below parallel spins in rougher runs has no final run on this structure.", "A distortion to a lower symmetry strains the crystal by up to 0.6% and shifts atoms by up to 0.02 Å, which is averaged out in the structure that is given.", "Without a U, the gap in r²SCAN of a compound with moments on an open d shell can be several times too narrow."]}, "run_times": {"this_property": ["r²SCAN finite-difference Γ-point phonons with their ground state (14 atoms, 144 k-points, spin-polarised): 33 min on 16 vCPUs (Intel Xeon).", "r²SCAN single point with Berry-phase polarisation, 51 runs (14 atoms, 150 k-points, spin-polarised): 31 to 97 s each on 16 vCPUs (Intel Xeon), summing to 48 min.", "HSE06 single point (14 atoms, 3×3×3 k-mesh, spin-polarised): 1.8 min on 16 vCPUs (Intel Xeon).", "HSE06 DFPT permittivity and Born charges with their ground state (14 atoms, 3×3×3 k-mesh, further k-points of its own for the field's response, spin-polarised): 16 min on 32 vCPUs (Intel Xeon).", "Together these used 31 vCPU-hours."]}}